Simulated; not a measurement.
{"formula": "Cs2EuF5", "space_group": "C2/m", "property": "electric field gradients and quadrupole couplings", "method": {"name": "r²SCAN", "program": "dft", "known_error": "In our tests on 74 crystals, none a known magnet or with a U, 83 quadrupole couplings lay typically 10% from the measured ones, but small ones can be far off, and in four salts with nearly degenerate d orbitals Fe's Mössbauer splittings were mostly 1.6 to 3 times too large."}, "notes": ["The gradients are for atoms at rest. Vzz is the tensor's principal value of largest size. A coupling is the size of eQVzz/h, for the isotope's tabulated quadrupole moment Q (Stone, IAEA, INDC(NDS)-0833, 2021). A site's number counts its element's sites in the structure's order.", "Spin–orbit coupling is left out, which can move the gradients at and beside Eu. In our tests it moved some heavy elements' by next to nothing, and Bi's in Bi₂Se₃ by over half.", "The gradients are those of the magnetic state, whose order, uneven filling of the orbitals or slight distortion can give a site a gradient or an asymmetry that the structure's symmetry forbids. Where it makes a site's atoms differ, the largest is given. An NQR line leaves out the hyperfine field of that order, which would split it.", "The remaining notes are on the crystal's structure and ground state.", "r²SCAN puts Eu's filled 4f levels too high, which narrows the gap of a compound of divalent Eu or closes it, and its volume can be 5% too small. It also binds trivalent Eu too weakly, by about 0.6 eV for each Eu atom beyond its usual error, in our test against measurement.", "Beside the open 4f shell of trivalent Ce, Eu or Yb, the gap in r²SCAN usually opens at the 4f levels, and was 4 to 8 times too narrow in our tests on five oxides.", "r²SCAN can choose the wrong magnetic order, or give one to a crystal that really has none."], "caution": "The crystal's structure or ground state is in some doubt; see the notes after the results.", "structure": {"cell": {"a": 14.891, "b": 6.584, "c": 8.275, "beta": 120.77}, "sites": [["Cs", "4i", 0.0216, 0, 0.7572], ["Cs", "4i", 0.3295, 0, 0.7237], ["Eu", "4i", 0.3199, 0, 0.2265], ["F", "4e", 0.25, 0.25, 0], ["F", "4i", 0.1644, 0, 0.203], ["F", "4i", 0.4448, 0, 0.1589], ["F", "8j", 0.13, 0.2531, 0.5684]], "relaxed_in": "r²SCAN", "starting_structure": "a guess, made by putting other elements into another crystal's structure, and relaxing or resizing it with learned potentials"}, "values": {"sites": {"Cs1": {"Vzz_1e21_V_per_m2": -4.73, "asymmetry": 0.22, "Vzz_axis": "at 55° to its shortest bond (to F)", "isotope": "133Cs", "quadrupole_coupling_size_MHz": 0.393, "highest_NQR_line_MHz": 0.084}, "Cs2": {"Vzz_1e21_V_per_m2": -5.86, "asymmetry": 0.22, "Vzz_axis": "towards a neighbouring F", "isotope": "133Cs", "quadrupole_coupling_size_MHz": 0.486, "highest_NQR_line_MHz": 0.104}, "Eu": {"Vzz_1e21_V_per_m2": null}, "F1": {"Vzz_1e21_V_per_m2": 2.62, "asymmetry": 0.59}, "F2": {"Vzz_1e21_V_per_m2": 1.11, "asymmetry": 0.14}, "F3": {"Vzz_1e21_V_per_m2": 1.43, "asymmetry": 0.62}, "F4": {"Vzz_1e21_V_per_m2": 1.11, "asymmetry": 0.62}}}, "ground_state": {"method": "r²SCAN", "program": "dft", "energy_above_hull_meV_per_atom": 2, "magnetic_order": "ferromagnetic", "kind_of_order_is_decided_in_this_method": false}, "notes_on_the_results": {"notes": ["In 10²¹ V/m², Vzz comes out as +7.49 (asymmetry 0.43) at Eu. That isn't given as a value, since the f shell isn't half full, and this calculation can't be relied on for which of its orbitals are filled.", "The remaining notes are on the crystal's structure and ground state.", "Its Eu has a moment of about 6 μB, which marks it as trivalent, or nearly so. The real trivalent ion has no moment in its ground state, since its orbital moment, which is left out here, cancels its spin. r²SCAN also puts its one empty majority-spin 4f level at or just above the Fermi level, which closes any real gap or makes it far too narrow.", "The magnetic order is undecided, since the lowest states are too close to rank with confidence."]}, "run_times": {"this_property": ["r²SCAN single point with electric field gradients (16 atoms, 128 k-points, spin-polarised): 51 s on 16 vCPUs (Intel Xeon)."]}}